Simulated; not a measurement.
{"formula": "ZrCrSi2", "space_group": "Pbam", "property": "vacancy", "of": {"defect": "Si vacancy", "site": ["Si", "4h", 0.0364, 0.6191, 0.5], "charge": 0}, "method": {"name": "r²SCAN supercell, relaxed in a fixed cell", "program": "dft", "known_error": "In 25 pure metals the vacancy's energy was 0.3 eV from the measured one on average and up to 1.1 eV off; no alloy or metallic compound was checked, and of magnetic compounds only two oxides, whose O vacancies were 0.3 and 0.9 eV too high."}, "notes": ["It is in an antiferromagnetic supercell of 192 atoms that repeats every 15.7 Å.", "In the compound the chemical potential of Si is at most its element's, and wherever it is lower, the vacancy costs less by as much.", "An element's sites are numbered in the order in which the structure lists them.", "The remaining notes are on the crystal's structure and ground state.", "r²SCAN puts the magnetic metals Cr, Fe and Co too low in energy beside many of their compounds, so one that has been made can seem unstable, most of all where that element is among its competing phases.", "A non-collinear magnetic order, of which none was calculated, may be lower.", "r²SCAN can give a metal moments that are too large, or that the real one lacks, and can choose the wrong order."], "caution": "The crystal's structure or ground state is in some doubt; see the notes after the results.", "structure": {"cell": {"a": 9.216, "b": 9.92, "c": 7.947}, "sites": [["Zr", "4g", 0.1695, 0.181, 0], ["Zr", "8i", 0.1723, 0.453, 0.2465], ["Cr", "4e", 0, 0, 0.2464], ["Cr", "8i", 0.0797, 0.7523, 0.25], ["Si", "4g", 0.0373, 0.617, 0], ["Si", "4g", 0.128, 0.8973, 0], ["Si", "4h", 0.0364, 0.6191, 0.5], ["Si", "4h", 0.1171, 0.9011, 0.5], ["Si", "8i", 0.1712, 0.1819, 0.3514]], "relaxed_in": "r²SCAN", "starting_structure": "a calculated one from the Materials Project"}, "values": {"formation_energy_with_its_atom_put_in_its_element_eV": 2.25, "the_same_with_no_atom_moved_eV": 2.33, "element_as": "Si (space group Fd-3m)", "change_of_net_moment_muB": 1.2}, "ground_state": {"method": "r²SCAN", "program": "dft", "energy_above_hull_meV_per_atom": 37, "magnetic_order": "antiferromagnetic"}, "notes_on_the_results": {"notes": ["Of the sites that DFT relaxed, the cheapest is Si3.", "Relaxing moves the nearest atoms: 2 Cr by 0.02 Å inwards; 2 Si by between 0.07 Å inwards and 0.06 Å outwards; 4 Zr by 0.03 Å outwards.", "A learned potential (PET-OMat) gave DFT its first guesses, and found no other low minimum by pushing the atoms around this vacancy. Also relaxed: Si4, 0.03 eV higher (its largest move is Si's 0.07 Å); another Si3, 0.19 eV higher (its largest move is Si's 0.11 Å); another Si4, 0.19 eV higher (its largest move is Si's 0.08 Å); Si5, 0.40 eV higher; another Si5, 0.44 eV higher; Si1, 0.79 eV higher; another Si1, 0.89 eV higher. Part of that comparison is only on the relaxation's coarser k-points. Further sites were relaxed only with that potential, which puts Si2 and another Si2 higher, though it can misrank them.", "The remaining notes are on the crystal's structure and ground state.", "In its magnetic order, a distortion shifts atoms by up to 0.02 Å, which is averaged out in the structure that is given."]}, "run_times": {"this_property": ["Choice of a supercell: 2 s on 16 vCPUs (AMD EPYC).", "The learned potential PET-OMat, relaxations of a supercell with a vacancy (191 atoms, 10 defect positions): 2.4 min on 16 vCPUs (AMD EPYC).", "r²SCAN relaxation in a fixed cell, 9 runs (9 k-points, spin-polarised): from 7.5 min (192 atoms, 5 steps) to 12 min (191 atoms, 5 steps) on 16 vCPUs, summing to 85 min.", "r²SCAN single point, 10 runs (spin-polarised): from 42 s (96 atoms, 18 k-points) to 7.7 min (191 atoms, 9 k-points) on 16 vCPUs (AMD EPYC), summing to 49 min.", "r²SCAN single point, 2 runs (191 atoms, 60 k-points, spin-polarised): 21 to 22 min each on 32 vCPUs (Intel Xeon).", "Together these used 59 vCPU-hours.", "Its runs, timed or not, include those on the perfect crystal, but not any shared ones behind its element's energy."]}}